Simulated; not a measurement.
{"formula": "BaFe2Ga9", "space_group": "P6/mmm", "property": "orbital make-up of the electronic states", "method": {"name": "r²SCAN, with Löwdin's projections of the states", "program": "our DFT code", "known_error": "In our tests on 61 crystals, our DFT code and VASP agreed within 0.05 eV on a centre and 1 point on a share nine times in ten, but another choice of orbitals often changes a share by 10 to 60% of itself, and typically moves a centre by 0.1 eV, or by 0.3 for an early metal's d and 0.7 for a metal's p."}, "notes": ["Our DFT code projects the states on free atoms' orbitals, made orthogonal by Löwdin's method, and our own script averages over energy, so counts and shares are approximate.", "A shell's centre is the mean energy of the middle 80% of its filled states, over all its element's atoms, and its marks are the means around their 10% and 90% points. Its count includes its share of the bonds, so a formally empty shell has one too.", "Energies are from the Fermi level, and states are counted down to −12 eV, or −17 for Ba 5p, Ga 4s and Ga 4p. A shell may have gaps between its marks, so its centre is a mean and needn't be a level. Weight in a distant band can pull a mark far out, and the centre too.", "Densities of states are of both spins, and are converged to about 5%, except beside narrow peaks and in dips. Those at the Fermi level are averaged over about 0.1 eV, so beside a steep edge they take in its tail.", "The rest of the states lies in shells that aren't named, such as most elements' outer s, or in no orbital, as between the atoms. Most metals' empty p shells aren't projected on, so their neighbours' counts and shares take in part of that weight.", "The empty d shell of Ba is projected on for the shares, and not for the counts.", "The d shell of Ba is wide enough to take in part of the neighbours' states, so its weight at the Fermi level can be too high.", "These states are calculated without spin–orbit coupling, which would split Ba 5p.", "The remaining notes are on the crystal's structure and ground state.", "r²SCAN puts the magnetic metals Cr, Fe and Co too low in energy beside many of their compounds, so one that has been made can seem unstable, most of all where that element is among its competing phases.", "r²SCAN can give a metal moments that are too large, or that the real one lacks, and can choose the wrong order."], "caution": "The crystal's structure or ground state is in some doubt; see the notes after the results.", "values": {"filled_shells": {"Ba 5p": {"electrons_per_atom": 5.9, "centre_eV": -13.96, "lower_mark_eV": -14.3, "upper_mark_eV": -12.8}, "Fe 3d": {"electrons_per_atom": 7.0, "centre_eV": -2.06, "lower_mark_eV": -3.9, "upper_mark_eV": -0.6}, "Ga 4s": {"electrons_per_atom": 1.1, "centre_eV": -6.2, "lower_mark_eV": -10.0, "upper_mark_eV": -2.4}, "Ga 4p": {"electrons_per_atom": 2.1, "centre_eV": -3.72, "lower_mark_eV": -8.9, "upper_mark_eV": -0.8}}, "states_at_the_fermi_level_per_eV_per_atom": 0.19, "mean_states_per_eV_per_atom_in_ranges_from_the_fermi_level": {"−1.5 to 0 eV": 0.54, "−0.3 to 0 eV": 0.31, "0 to 0.3 eV": 0.12, "0 to 1.5 eV": 0.38}, "shares_at_the_fermi_level_percent": {"Fe 3d": 51, "Ga 4p": 36, "Ga 4s": 6, "Ba 5d": 4, "the rest": 3}, "states_at_the_fermi_level_per_eV_per_atom_of_its_element": {"Ba 5d": 0.082, "Fe 3d": 0.58, "Ga 4s": 0.016, "Ga 4p": 0.093}}, "structure": {"cell": {"a": 8.011, "c": 3.833}, "sites": [["Ba", "1a", 0, 0, 0], ["Fe", "2c", "1/3", "2/3", 0], ["Ga", "3f", 0.5, 0, 0], ["Ga", "6m", 0.2089, 0.4178, 0.5]], "relaxed_in": "r²SCAN", "starting_structure": "a calculated one, made by putting other elements into a structure from the Materials Project or the Crystallography Open Database and relaxing it with the learned potential PET-OMat"}, "ground_state": {"method": "r²SCAN", "program": "our DFT code", "energy_above_hull_meV_per_atom": 48, "magnetic_order": "antiferromagnetic"}, "notes_on_the_results": {"notes": ["Within 1.5 eV of the Fermi level the density of states, per eV and atom and averaged over about 0.1 eV, is highest (0.86) at −1.45 eV. Within 1.5 eV of the Fermi level it is lowest (0.12) at +0.15 eV.", "The remaining notes are on the crystal's structure and ground state.", "Against the structure on which the magnetic orders were first compared, the lowest one's relaxation strains the crystal by up to 3.2% and shifts atoms by up to 0.05 Å."]}, "run_times": {"this_property": ["Our DFT code, r²SCAN single point with density of states, 2 runs (12 atoms, 225 k-points, 1,700-point k-mesh for the density of states, spin-polarised): 74 to 76 s each on 16 vCPUs (AMD EPYC).", "Of these, the runs added for the analysis of the shells (methods run: r²SCAN) used 20 vCPU-minutes.", "Of these, the runs added for the analysis of the Fermi level (methods run: r²SCAN) used 20 vCPU-minutes.", "A calculation may also rest on runs that weren't added for it."]}}